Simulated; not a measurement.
{"formula": "Ca2Pd12Si7", "space_group": "P-3", "property": "orbital make-up of the electronic states", "method": {"name": "r²SCAN, with Löwdin's projections of the states", "program": "our DFT code", "known_error": "In our tests on 61 crystals, our DFT code and VASP agreed within 0.05 eV on a centre and 1 point on a share nine times in ten, but another choice of orbitals often changes a share by 10 to 60% of itself, and typically moves a centre by 0.1 eV, or by 0.3 for an early metal's d and 0.7 for a metal's p."}, "notes": ["Our DFT code projects the states on free atoms' orbitals, made orthogonal by Löwdin's method, and our own script averages over energy, so counts and shares are approximate.", "A shell's centre is the mean energy of the middle 80% of its filled states, over all its element's atoms, and its marks are the means around their 10% and 90% points. Its count includes its share of the bonds, so a formally empty shell has one too.", "Energies are from the Fermi level, and states are counted down to −12 eV, or −17 for Si 3p. A shell may have gaps between its marks, so its centre is a mean and needn't be a level. Weight in a distant band can pull a mark far out, and the centre too.", "Densities of states are of both spins, and are converged to about 5%, except beside narrow peaks and in dips. Those at the Fermi level are averaged over about 0.1 eV, so beside a steep edge they take in its tail.", "The rest of the states lies in shells that aren't named, such as most elements' outer s, or in no orbital, as between the atoms. Most metals' empty p shells aren't projected on, so their neighbours' counts and shares take in part of that weight.", "The empty d shell of Ca is projected on for the shares, and not for the counts.", "The d shell of Ca is wide enough to take in part of the neighbours' states, so its weight at the Fermi level can be too high."], "structure": {"cell": {"a": 10.009, "c": 3.782}, "sites": [["Ca", "2d", "1/3", "2/3", 0.2502], ["Pd", "6g", 0.0616, 0.4407, 0.7493], ["Pd", "6g", 0.1122, 0.2572, 0.2488], ["Si", "1a", 0, 0, 0], ["Si", "6g", 0.1147, 0.7092, 0.7492]], "relaxed_in": "r²SCAN", "starting_structure": "a calculated one from the Alexandria database"}, "values": {"filled_shells": {"Pd 4d": {"electrons_per_atom": 9.3, "centre_eV": -3.85, "lower_mark_eV": -5.8, "upper_mark_eV": -2.1}, "Si 3p": {"electrons_per_atom": 2.9, "centre_eV": -3.94, "lower_mark_eV": -6.2, "upper_mark_eV": -0.6}}, "states_at_the_fermi_level_per_eV_per_atom": 0.33, "mean_states_per_eV_per_atom_in_ranges_from_the_fermi_level": {"−1.5 to 0 eV": 0.37, "−0.3 to 0 eV": 0.49, "0 to 0.3 eV": 0.23, "0 to 1.5 eV": 0.33}, "shares_at_the_fermi_level_percent": {"Si 3p": 38, "Pd 4d": 35, "Ca 3d": 13, "the rest": 14}, "states_at_the_fermi_level_per_eV_per_atom_of_its_element": {"Ca 3d": 0.43, "Pd 4d": 0.2, "Si 3p": 0.37}}, "ground_state": {"method": "r²SCAN", "program": "our DFT code", "energy_above_hull_meV_per_atom": 0, "magnetic_order": "none"}, "notes_on_the_results": {"notes": ["Within 1.5 eV of the Fermi level the density of states, per eV and atom and averaged over about 0.1 eV, is highest (0.51) at −0.20 eV. Within 1.5 eV of the Fermi level it is lowest (0.21) at +0.20 eV."]}, "run_times": {"this_property": ["Our DFT code, r²SCAN single point with density of states, 2 runs (21 atoms, 144 k-points, 1,088-point k-mesh for the density of states): 57 to 66 s each on 16 vCPUs (AMD EPYC).", "Of these, the runs added for the analysis of the shells (methods run: r²SCAN) used 15 vCPU-minutes.", "Of these, the runs added for the analysis of the Fermi level (methods run: r²SCAN) used 18 vCPU-minutes.", "A calculation may also rest on runs that weren't added for it."]}}